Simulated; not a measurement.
{"material": "amorphous Si₅₄H₄₆ at 1.643 g/cm³", "family": "covalent amorphous films", "design": {"base": "Si", "second": "H", "second_percent": 46, "third": null, "third_percent": 0, "fourth": null, "fourth_percent": 0, "packing": 80}, "nominal_atomic_percent": {"H": 46.0, "Si": 54.0}, "method": "One cell of this glass, which learned potentials quenched from the melt and DFT then relaxed. One cell's values scatter about the glass's. Springs hindered gas molecules from forming while it was hot, and where there is Si they also hinder any O from bonding to C or H. The density is an input. So fast a quench leaves far more dangling bonds than a real film has, and the composition may really crystallise or unmix. VASP then calculated the cells in r²SCAN+rVV10 at one k-point, without spin. A cell counts as relaxed if no force is over 0.15 eV/Å. A learned potential proposes how the ions follow a strain or a field, and directions in which it slides are pinned. That can leave one cell's modulus a fifth too high. The moduli are Voigt's averages, an upper bound. Neighbours are counted within 0.4 Å of the sum of their covalent radii but not across four-membered rings, and their means are over the atoms other than hydrogen. The mean bond length averages each kind of bond's median, and leaves out bonds to hydrogen. The formation energy is from the elements' crystals and molecules, whose runs had their own cutoff and k-meshes, with no correction. The electrons' responses are plain r²SCAN's. The spectrum is of independent electrons on a finer mesh, with the empty bands raised by HSE06's shift. The index is at 633 nm, from ε∞ in a finite field, with that spectrum's dispersion. A defect's absorption can pull a cell's index below √ε∞.", "check_against_measurements": {"summary": "Against measurements on deposited films, at their measured densities, this method's mean error, and its root-mean-square error in a change, were: Young's modulus 15% high and 31% (9 cases, and 4 with no value); index 31% high and 76% (10 cases, and 7 with no value); dielectric constant κ 4% low and 23% (13 cases, and 1 with no value). Over amorphous materials of all sorts, they were 1% high and 2% for 50 bond lengths, and 1% high and 13% for 53 coordination numbers. The index did no better than predicting no change. No formation energy or thermal conductivity was compared.", "properties": {"Young's modulus": {"bar": "missed, with an error in a change of 31%, against a bar of 22% and 143% for predicting no change", "least_change_taken_as_resolved": "37%"}, "dielectric constant κ": {"bar": "missed, with an error in a change of 23%, against a bar of 15% and 40% for predicting no change", "least_change_taken_as_resolved": "27%"}, "mean bond length": {"bar": "missed, with an error in a change of 2.7% among films, against a bar of 2% and 22% for predicting no change", "least_change_taken_as_resolved": "4%"}, "mean coordination number": {"bar": "missed, with an error in a change of 13% (15% among films), against a bar of 10% and 69% for predicting no change", "least_change_taken_as_resolved": "17%"}}, "failed": {"refractive index": "an error in a change of 76%, against a bar of 3.5% and 18% for predicting no change"}}, "atoms_in_the_cell": {"H": 68, "Si": 80}, "density_g_per_cm3": 1.643, "youngs_modulus_gpa": 41.071, "mean_coordination": 4.0, "mean_bond_length_angstrom": 2.357, "formation_energy_ev_per_atom": 0.142, "pressure_gpa": -0.166, "bulk_modulus_gpa": 24.156, "shear_modulus_gpa": 16.879, "hse06_gap_between_levels_at_gamma_ev": 0.417, "failures": ["It gave no response to a field. Its gap in r²SCAN is under 0.25 eV, which is too narrow for a finite field."], "structure_from_the_learned_potential": {"cubic_cell_side_angstrom": 13.276, "positions_angstrom": {"H": [[1.908, 0.737, 11.438], [5.71, 8.635, 6.786], [7.062, 9.188, 1.594], [12.234, 1.67, 7.798], [3.133, 3.601, 11.556], [2.663, 4.169, 6.888], [12.251, 9.602, 5.882], [5.67, 12.014, 5.793], [8.856, 12.124, 2.894], [1.008, 8.621, 9.387], [4.569, 0.336, 10.885], [5.699, 9.343, 12.135], [1.461, 7.275, 7.434], [0.802, 0.495, 0.233], [7.667, 0.405, 11.577], [10.406, 3.591, 11.567], [10.231, 1.885, 1.575], [4.513, 8.507, 8.858], [10.621, 12.547, 1.357], [12.388, 11.726, 7.844], [9.5, 11.362, 12.055], [4.294, 5.327, 7.905], [7.301, 0.927, 6.302], [5.658, 2.134, 7.414], [11.721, 0.769, 0.056], [10.226, 9.667, 7.388], [2.128, 0.886, 9.475], [2.494, 6.077, 5.988], [6.251, 5.69, 6.595], [9.1, 0.041, 5.038], [10.814, 7.629, 6.116], [4.548, 8.25, 5.066], [10.884, 5.615, 8.913], [5.179, 11.287, 2.02], [12.989, 2.254, 9.371], [3.724, 12.899, 1.997], [6.449, 3.391, 5.634], [9.894, 1.376, 7.444], [7.199, 10.742, 4.678], [10.452, 3.302, 8.744], [7.86, 9.883, 12.901], [5.33, 11.387, 10.443], [12.753, 11.979, 0.135], [10.313, 8.118, 9.052], [6.674, 8.948, 10.049], [7.455, 4.078, 9.601], [9.572, 1.799, 12.653], [10.617, 10.422, 9.708], [7.179, 11.03, 9.038], [4.753, 9.362, 0.747], [3.181, 10.138, 6.908], [11.477, 12.717, 3.475], [5.25, 2.671, 10.807], [5.702, 0.296, 8.901], [8.884, 11.612, 7.615], [1.688, 11.994, 7.273], [12.44, 7.329, 8.145], [4.255, 4.283, 5.719], [9.72, 8.825, 11.251], [1.091, 2.572, 11.293], [12.579, 12.04, 5.489], [8.182, 5.752, 3.704], [6.398, 12.505, 3.179], [2.472, 5.026, 9.24], [11.54, 6.98, 10.328], [11.72, 10.8, 11.631], [1.388, 11.461, 10.375], [7.776, 3.113, 11.941]], "Si": [[1.522, 4.101, 1.352], [10.15, 6.772, 5.081], [4.042, 3.442, 10.394], [12.77, 10.691, 12.674], [7.183, 8.543, 6.994], [9.736, 9.242, 9.824], [8.197, 9.792, 5.248], [8.601, 6.745, 0.193], [0.35, 6.46, 7.966], [5.449, 4.868, 12.554], [11.267, 5.381, 1.618], [1.626, 4.052, 3.736], [4.439, 1.303, 4.401], [1.745, 3.023, 7.134], [2.153, 0.552, 12.883], [5.323, 7.933, 11.866], [2.018, 6.31, 0.54], [7.071, 6.38, 11.697], [11.666, 1.649, 1.246], [11.002, 9.722, 2.83], [10.882, 4.484, 7.953], [4.339, 6.636, 0.285], [6.562, 0.706, 3.269], [8.057, 1.109, 5.037], [1.446, 11.04, 4.295], [1.588, 10.579, 11.571], [3.997, 7.676, 9.984], [9.116, 4.628, 1.074], [2.635, 11.385, 6.3], [3.879, 7.783, 3.819], [13.059, 4.43, 7.004], [6.848, 1.421, 1.008], [5.004, 12.347, 11.529], [12.241, 0.701, 3.27], [5.424, 6.73, 2.386], [2.11, 2.051, 4.979], [7.516, 7.831, 2.011], [12.786, 4.115, 4.736], [11.792, 4.09, 11.779], [9.13, 3.158, 4.762], [11.974, 6.396, 11.619], [9.724, 11.49, 1.867], [7.475, 6.188, 7.293], [0.123, 3.234, 10.399], [4.087, 10.539, 1.344], [11.831, 5.95, 3.776], [4.644, 5.456, 9.352], [6.957, 12.956, 12.68], [8.495, 11.198, 13.138], [5.26, 3.141, 0.84], [12.252, 9.003, 0.956], [3.197, 11.722, 12.835], [3.041, 2.369, 0.82], [12.576, 3.724, 0.693], [4.472, 12.867, 6.042], [8.509, 2.689, 13.17], [11.354, 2.288, 4.75], [8.048, 4.4, 3.087], [0.301, 7.459, 3.906], [12.79, 9.635, 4.491], [2.234, 6.249, 4.541], [1.016, 6.603, 11.72], [10.94, 7.227, 0.193], [11.653, 12.194, 6.632], [9.168, 8.382, 3.669], [5.173, 3.49, 4.877], [1.176, 0.169, 3.806], [2.954, 1.942, 8.832], [4.858, 0.974, 7.886], [5.721, 4.406, 2.804], [9.739, 10.864, 6.648], [1.011, 8.094, 1.786], [11.232, 1.179, 6.824], [1.117, 5.26, 9.819], [3.055, 0.825, 2.566], [2.613, 9.553, 2.805], [1.86, 8.452, 10.603], [9.268, 4.985, 6.317], [6.999, 5.499, 9.499], [7.567, 9.599, 9.056]]}}, "structure_relaxed_by_dft": {"cubic_cell_side_angstrom": 13.276, "positions_angstrom": {"H": [[2.249, 0.83, 11.323], [5.726, 8.608, 6.816], [7.069, 9.21, 1.639], [12.336, 1.662, 7.671], [3.006, 3.506, 11.553], [2.684, 4.163, 6.835], [12.286, 9.586, 5.915], [5.661, 12.049, 5.794], [8.887, 12.175, 2.875], [0.958, 8.654, 9.403], [4.62, 0.302, 10.838], [5.692, 9.349, 12.135], [1.549, 7.184, 7.479], [0.786, 0.558, 13.21], [7.711, 0.396, 11.587], [10.37, 3.598, 11.564], [10.193, 1.85, 1.56], [4.505, 8.535, 8.858], [10.67, 12.471, 1.3], [12.404, 11.71, 7.748], [9.487, 11.295, 12.06], [4.252, 5.354, 7.855], [7.3, 0.898, 6.308], [5.659, 2.19, 7.407], [11.683, 0.756, 13.26], [10.228, 9.69, 7.396], [2.115, 0.829, 9.326], [2.476, 6.038, 5.961], [6.292, 5.734, 6.524], [9.11, 0.039, 4.999], [10.818, 7.61, 6.139], [4.485, 8.277, 5.081], [10.944, 5.588, 8.901], [5.184, 11.268, 2.012], [12.919, 2.258, 9.336], [3.822, 12.945, 2.067], [6.441, 3.432, 5.678], [9.947, 1.397, 7.426], [7.178, 10.717, 4.678], [10.499, 3.263, 8.739], [7.793, 9.873, 12.94], [5.363, 11.318, 10.458], [0.064, 11.747, 0.824], [10.24, 7.998, 9.006], [6.678, 8.905, 10.039], [7.441, 4.081, 9.559], [9.553, 1.826, 12.659], [10.715, 10.238, 9.803], [7.236, 11.029, 9.089], [4.711, 9.352, 0.712], [3.086, 10.249, 6.987], [11.463, 12.696, 3.442], [5.221, 2.568, 10.749], [5.737, 0.35, 8.9], [8.869, 11.65, 7.585], [1.622, 12.171, 7.176], [12.487, 7.293, 8.121], [4.229, 4.337, 5.749], [9.672, 8.632, 11.266], [1.039, 2.477, 11.287], [12.531, 12.02, 5.383], [8.112, 5.769, 3.771], [6.34, 12.484, 3.185], [2.474, 4.939, 9.293], [11.567, 7.012, 10.312], [11.843, 11.54, 12.234], [1.292, 11.496, 10.452], [7.691, 3.123, 11.998]], "Si": [[1.499, 4.096, 1.288], [10.156, 6.754, 5.099], [4.102, 3.538, 10.534], [12.91, 10.831, 12.993], [7.207, 8.549, 7.02], [9.744, 9.113, 9.857], [8.19, 9.782, 5.251], [8.564, 6.744, 0.175], [0.389, 6.399, 7.973], [5.368, 4.823, 12.465], [11.24, 5.382, 1.592], [1.612, 4.057, 3.655], [4.48, 1.342, 4.425], [1.794, 3.003, 7.121], [2.216, 0.599, 12.784], [5.301, 7.94, 11.871], [2.011, 6.315, 0.525], [7.022, 6.355, 11.699], [11.625, 1.629, 1.187], [10.975, 9.686, 2.859], [10.93, 4.445, 7.946], [4.335, 6.615, 0.275], [6.548, 0.682, 3.258], [8.044, 1.092, 5.035], [1.437, 11.048, 4.274], [1.559, 10.591, 11.618], [3.984, 7.692, 9.977], [9.078, 4.64, 1.104], [2.6, 11.478, 6.287], [3.849, 7.796, 3.815], [13.1, 4.379, 6.965], [6.823, 1.415, 1.011], [5.037, 12.318, 11.511], [12.21, 0.688, 3.204], [5.398, 6.744, 2.377], [2.067, 2.046, 4.899], [7.502, 7.828, 2.004], [12.78, 4.112, 4.688], [11.761, 4.095, 11.749], [9.102, 3.159, 4.759], [11.961, 6.403, 11.605], [9.731, 11.47, 1.866], [7.494, 6.193, 7.291], [0.098, 3.192, 10.392], [4.079, 10.542, 1.328], [11.811, 5.955, 3.748], [4.607, 5.473, 9.307], [6.972, 12.951, 12.675], [8.48, 11.17, 13.154], [5.261, 3.172, 0.844], [12.205, 8.983, 0.966], [3.213, 11.741, 12.819], [3.052, 2.382, 0.796], [12.543, 3.715, 0.664], [4.475, 12.916, 6.07], [8.482, 2.697, 13.196], [11.332, 2.297, 4.687], [7.999, 4.427, 3.116], [0.294, 7.453, 3.889], [12.782, 9.627, 4.509], [2.217, 6.235, 4.515], [1.005, 6.612, 11.711], [10.903, 7.229, 0.172], [11.64, 12.187, 6.556], [9.145, 8.34, 3.684], [5.161, 3.539, 4.92], [1.145, 0.151, 3.716], [2.95, 1.984, 8.875], [4.859, 1.034, 7.912], [5.672, 4.415, 2.816], [9.723, 10.873, 6.638], [0.985, 8.086, 1.761], [11.263, 1.179, 6.762], [1.118, 5.212, 9.849], [3.059, 0.853, 2.554], [2.583, 9.56, 2.774], [1.837, 8.473, 10.6], [9.287, 4.963, 6.337], [6.974, 5.504, 9.49], [7.596, 9.588, 9.088]]}}, "run_times": ["melt and quenches on learned NEPs in LAMMPS, and an anneal on PET-MAD-S 1.6, 6 runs (147 to 148 atoms): 6,766 to 7,175 s each on 4 vCPUs (AMD EPYC).", "r²SCAN+rVV10 relaxation in VASP, 6 runs (147 to 148 atoms): 371 to 2,875 s each on 16 vCPUs (AMD EPYC, Intel Xeon).", "r²SCAN response to a field in VASP, with no result, 2 runs: 110 to 171 s each on 16 vCPUs (AMD EPYC).", "r²SCAN+rVV10 elastic constants in VASP, 6 runs (147 to 148 atoms): 719 to 2,923 s each on 16 vCPUs (AMD EPYC, Intel Xeon).", "HSE06 levels in VASP, 4 runs (147 to 148 atoms): 98 to 131 s each on 16 vCPUs (AMD EPYC).", "r²SCAN optical spectrum in VASP, 4 runs (147 to 148 atoms): 444 to 613 s each on 16 vCPUs (AMD EPYC).", "r²SCAN response to a field in VASP, 2 runs (147 to 148 atoms): 1,126 to 1,496 s each on 16 vCPUs (AMD EPYC).", "r²SCAN+rVV10 force constants in VASP, 2 runs (147 to 148 atoms): 491 to 1,116 s each on 16 vCPUs (AMD EPYC)."]}